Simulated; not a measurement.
{"formula": "Sr4Sb6O19", "space_group": "I23", "property": "refractive index and optical absorption", "method": {"name": "r²SCAN by independent particles, moved to HSE06's gap, without excitons, local fields, phonons or spin–orbit coupling", "program": "dft", "known_error": "In our tests on 54 crystals with direct gaps over 1.2 eV, it missed the refractive index measured below the gap by 3% on average, while Abbe numbers were about a quarter too high, and absorption near the edge was often only half the measured."}, "notes": ["If p, d or f levels of Sb form a band edge, spin–orbit coupling mixes them, which can brighten a weak or forbidden transition, though not one that parity forbids.", "The onsets share the error of HSE06's gap. In our tests on 31 oxides and halides of Zn, Cd, Ga, In, Ge, Sn or Sb, HSE06's gap was nearly always narrower than the measured one, by 0.55 eV on average.", "The remaining notes are on the crystal's structure and ground state.", "The gap in r²SCAN is typically 20 to 30% too narrow, by our tests."], "values": {"refractive_index_at_long_wavelengths": 1.82, "electronic_permittivity": 3.31, "refractive_index_at_589_nm": 1.85, "abbe_number": 41, "onset_of_direct_absorption_at_1_per_μm_eV": 4.69, "onset_above_band_gap_eV": 1.26, "onset_of_direct_absorption_at_10_per_μm_eV": 5.43, "direct_absorption_at_589_nm_per_μm": 0, "efficiency_of_an_ideal_solar_cell_0.5_μm_thick_by_direct_absorption_percent": 0.2}, "structure": {"cell": {"a": 9.382}, "sites": [["Sr", "8c", 0.147, 0.147, 0.147], ["Sb", "12e", 0.162, 0.5, 0], ["O", "2a", 0, 0, 0], ["O", "12d", 0.3599, 0, 0], ["O", "24f", 0.0108, 0.2885, 0.6657]], "relaxed_in": "r²SCAN", "starting_structure": "a calculated one from the Alexandria database"}, "ground_state": {"method": "r²SCAN", "program": "dft", "energy_above_hull_meV_per_atom": 32, "magnetic_order": "none"}, "notes_on_the_results": {"notes": ["Every transition is moved up by 0.97 eV, which makes the least direct gap 3.43 eV, as in HSE06. That is also its band gap.", "The transition across r²SCAN's least direct gap, at Γ, is weak: its Kane energy 2|p|²/m is 0.10 eV, as a mean over polarisations. That is summed over the 3 transitions within about 0.03 eV of the lowest. The first transition at that point whose mean Kane energy is 1 eV or more lies 1.70 eV higher.", "Direct absorption that is under 1 per μm, but can still matter in a thick piece, begins at the least direct gap of 3.43 eV.", "Up to 10 eV, the mean ε₂, smoothed by 0.1 eV, has peaks of 2.4 at 7.9 eV and 2.8 at 8.8 eV."]}, "run_times": {"this_property": ["HSE06 single point with band energies (29 atoms, 3×3×3 k-mesh, bands at 3 k-points): 37 s on 16 vCPUs (AMD EPYC).", "r²SCAN single point with independent-particle optics (29 atoms, 4×4×4 k-mesh, 230 bands, k·p interpolation between the k-points): 95 s on 4 vCPUs (AMD EPYC).", "r²SCAN single point with independent-particle optics (29 atoms, 4×4×4 k-mesh, 1 k-point for the optics, 62 empty bands): 42 s on 4 vCPUs (AMD EPYC).", "Together these used 19 vCPU-minutes."]}}